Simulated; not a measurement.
{"fragment": "CHCHCHC", "formula": "C4H3", "face": "Ir(100)", "about": "Part of a network of reactions for the thermal atomic layer deposition of Ir on itself. The slab was cut from the crystal at rev-vdW-DF2's lattice (a = 3.859 Å), and is 7.7 Å thick, with its lowest 60% of atoms held. In rev-vdW-DF2 its surface energy is 22% above that of the lowest face that was tried, (111). In rev-vdW-DF2's tests of this slab with Cl, CO and an adatom, a finer k-mesh than the energies' moved an energy of adsorption by up to 0.009 eV (0.5%), a wider cell (where the site was the same) by 0.02 eV (0.9%), and more held layers by 0.06 eV (3.3%), where the percentages are of those energies' mean size. This face is as it was cut. A real clean Ir(100) takes on a denser, nearly hexagonal top layer, which many adsorbates undo, and which wasn't calculated.", "method": "Plane-wave PAW DFT. rev-vdW-DF2 made the structures and vibrations, from starts that learned potentials proposed, and r²SCAN+rVV10, optB88-vdW and RPBE are single points on those structures. optB88-vdW is close kin to rev-vdW-DF2, so their agreement shows little, and RPBE has no dispersion, so it binds large fragments too weakly. A star marks what is adsorbed. Each fragment is alone in its cell on a clean face, where a film that grows is crowded and rough. Energies are electronic, with no zero-point energy unless they say so. The slab is Ir80, with its lowest 48 atoms held, in a cell of 1.19 nm² by 25 Å, with a dipole correction. Its k-mesh is 2×2 shifted for structures and 3×3 shifted for energies, which are extrapolated from a Gaussian smearing of 0.2 eV. Each energy had a search for lower electronic states. rev-vdW-DF2's also tested for a magnet, and the other methods have spin only where it found one. Free molecules and solids were relaxed in rev-vdW-DF2 too, in cells and meshes of their own, and each method has one cutoff for them and the slab. Atoms count as bonded within 1.22 times the sum of their covalent radii plus 0.1 Å, and hollows of different stacking aren't told apart. Wavenumbers are with the slab held still, so by the reduced mass the stretch of a bond to one of its atoms is too low, by up to about half where that atom is much the lighter.", "search": "The learned potential PET-MAD relaxed 112 starts, which were made by docking it at random sites. It then tried 64 changes to the lowest. Another learned potential relaxed 144 more starts. DFT relaxed 5 of the proposed structures.", "known_errors": ["Against 9 binding energies of H, O and small molecules on Ru, Rh and Ir, derived from measurements, the mean absolute error was 0.33 eV (29% of the mean size) in rev-vdW-DF2, 0.49 (43%) in r²SCAN+rVV10, 0.33 (29%) in optB88-vdW and 0.29 (25%) in RPBE. In rev-vdW-DF2, all of them were too strong. RPBE's error is mostly that of NH₃ and two alkanes, which it binds too weakly or not at all. In rev-vdW-DF2, 7 differences between them of over 0.2 eV (0.61 on average) were 25% off, and 100% had the right sign. So rev-vdW-DF2 missed our pass mark (0.2 eV and 25%, with differences under 50% off and 85% right in sign). Trends between faces are barely tested. No measured case had a halogen, a precursor or a large ligand, or was on Mo or a compound.", "A random 75 early fragments were searched again, about three times as hard and from another seed. In rev-vdW-DF2 that found a state over 0.1 eV lower (3% of a mean formation energy) in 6 of them, by at most 0.8 eV. The larger ones among them had had about 50 to 65 starts on PET-MAD, where later ones have 112."], "first_starts_that_became_something_else_on_PET-MAD": {"CCHCHC* + H*": 5, "CHCCHC* + H*": 5, "CHCHCCH*": 2, "CHCHCC* + H*": 1, "others": 2}, "formation_energy_eV": {"reaction": "4 CH4(g) → CHCHCHC* + 6.5 H2(g)", "rev-vdW-DF2": 3.14, "r²SCAN+rVV10": 3.43, "optB88-vdW": 3.33, "RPBE": 4.61, "range": "1.47 eV, 41% of their mean size (0.29 eV without RPBE)", "signs": "agree"}, "in_rev-vdW-DF2": {"bonded": "C to 4 Ir; C to 1 Ir (×2); C to 2 Ir", "bonds_to_the_slab_Å": {"C1–Ir(s)": [2.15, 2.15, 2.19, 2.21], "C2–Ir(s)": [2.17], "C4–Ir(s)": [2.29], "C6–Ir(s)": [2.06, 2.09]}, "own_bonds_Å": {"C1–C2": 1.46, "C2–H3": 1.09, "C2–C4": 1.45, "C4–H5": 1.1, "C4–C6": 1.49, "C6–H7": 1.1}, "bader_charge_e": -0.58, "bader_charges_e": {"C1": -0.43, "C2": -0.05, "H3": 0.08, "C4": -0.07, "H5": 0.07, "C6": -0.24, "H7": 0.07}, "work_function_eV": {"clean": 5.81, "with_it": 5.18}, "d_band_centre_of_the_bonded_atoms_when_clean_eV": -2.02, "largest_move_of_a_slab_atom_Å": 0.18, "wavenumbers_cm-1": "220 231 266 368 435 439 498 568 682 721 835 891 949 1040 1095 1114 1276 1291 2933 3023 3071", "poses_and_their_eV_above_it_on_the_structures_mesh": [["C to 4 Ir; C to 1 Ir (×2); C to 2 Ir", 0.0], ["C to 2 Ir (×2); C to 1 Ir (×2)", 0.19], ["C to 4 Ir; C to 1 Ir (×2); C to 2 Ir", 0.2], ["C to 4 Ir; C to 1 Ir", 0.46], ["C to 2 Ir (×2)", 0.54]], "structure_Å": "C1 0.00 0.00 1.07; C2 -0.76 0.70 2.10; H3 -0.31 1.42 2.79; C4 -2.18 0.46 2.05; H5 -2.82 1.05 2.72; C6 -2.62 -0.89 1.60; H7 -2.75 -1.62 2.42; Ir(s) -1.37 1.46 0.17; Ir(s) -1.31 -1.38 0.08; Ir(s) 1.38 1.38 0.03; Ir(s) 1.37 -1.32 0.06; Ir(s) -4.02 -1.28 0.09"}, "run_times": ["a search for a fragment's poses with the learned potential PET-MAD (87 atoms): 625 s on 16 vCPUs (AMD EPYC).", "relaxations with a learned potential, and not DFT (87 atoms): 11 s on one shared H100.", "rev-vdW-DF2 relaxation of a slab, 6 runs (80 to 87 atoms): 58 to 149 s each on 16 vCPUs (AMD EPYC, Intel Xeon).", "rev-vdW-DF2 single point on a slab, with a search for lower electronic states, 3 runs (80 to 87 atoms): 29 to 721 s each on 16 vCPUs (AMD EPYC, Intel Xeon).", "r²SCAN+rVV10 single point on a slab, with a search for lower electronic states, 2 runs (80 to 87 atoms): 193 to 723 s each on 16 vCPUs (AMD EPYC, Intel Xeon).", "optB88-vdW single point on a slab, with a search for lower electronic states, 2 runs (80 to 87 atoms): 49 to 84 s each on 16 vCPUs (AMD EPYC).", "RPBE single point on a slab, with a search for lower electronic states, 2 runs (80 to 87 atoms): 56 to 177 s each on 16 vCPUs (AMD EPYC, Intel Xeon).", "rev-vdW-DF2 force constants of an adsorbate by finite differences in the DFT code, 2 runs (87 atoms): 358 to 733 s each on 16 vCPUs (AMD EPYC, Intel Xeon)."]}